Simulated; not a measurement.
{"formula": "Zr3Pd2Al4", "space_group": "C2/m", "property": "orbital make-up of the electronic states", "method": {"name": "r²SCAN, with Löwdin's projections of the states", "program": "our DFT code", "known_error": "In our tests on 61 crystals, our DFT code and VASP agreed within 0.05 eV on a centre and 1 point on a share nine times in ten, but another choice of orbitals often changes a share by 10 to 60% of itself, and typically moves a centre by 0.1 eV, or by 0.3 for an early metal's d and 0.7 for a metal's p."}, "notes": ["Our DFT code projects the states on free atoms' orbitals, made orthogonal by Löwdin's method, and our own script averages over energy, so counts and shares are approximate.", "A shell's centre is the mean energy of the middle 80% of its filled states, over all its element's atoms, and its marks are the means around their 10% and 90% points. Its count includes its share of the bonds, so a formally empty shell has one too.", "Energies are from the Fermi level, and states are counted down to −12 eV, or −17 for Zr 4d and Al 3p. A shell may have gaps between its marks, so its centre is a mean and needn't be a level. Weight in a distant band can pull a mark far out, and the centre too.", "Densities of states are of both spins, and are converged to about 5%, except beside narrow peaks and in dips. Those at the Fermi level are averaged over about 0.1 eV, so beside a steep edge they take in its tail.", "The rest of the states lies in shells that aren't named, such as most elements' outer s, or in no orbital, as between the atoms. Most metals' empty p shells aren't projected on, so their neighbours' counts and shares take in part of that weight."], "values": {"filled_shells": {"Zr 4d": {"electrons_per_atom": 3.1, "centre_eV": -2.02, "lower_mark_eV": -5.2, "upper_mark_eV": -0.3}, "Pd 4d": {"electrons_per_atom": 9.2, "centre_eV": -3.78, "lower_mark_eV": -4.9, "upper_mark_eV": -2.3}, "Al 3p": {"electrons_per_atom": 2.3, "centre_eV": -2.79, "lower_mark_eV": -6.0, "upper_mark_eV": -0.6}}, "states_at_the_fermi_level_per_eV_per_atom": 0.67, "mean_states_per_eV_per_atom_in_ranges_from_the_fermi_level": {"−1.5 to 0 eV": 0.65, "−0.3 to 0 eV": 0.58, "0 to 0.3 eV": 0.65, "0 to 1.5 eV": 0.51}, "shares_at_the_fermi_level_percent": {"Zr 4d": 60, "Al 3p": 20, "Pd 4d": 12, "the rest": 8}, "states_at_the_fermi_level_per_eV_per_atom_of_its_element": {"Zr 4d": 1.2, "Pd 4d": 0.37, "Al 3p": 0.3}}, "structure": {"cell": {"a": 9.83, "b": 4.431, "c": 8.388, "beta": 118.8}, "sites": [["Zr", "2a", 0, 0, 0], ["Zr", "4i", 0.347, 0, 0.3207], ["Pd", "4i", 0.3821, 0, 0.7183], ["Al", "4i", 0.0886, 0, 0.4146], ["Al", "4i", 0.2876, 0, 0.9477]], "relaxed_in": "r²SCAN", "starting_structure": "a calculated one from the Alexandria database"}, "ground_state": {"method": "r²SCAN", "program": "our DFT code", "energy_above_hull_meV_per_atom": 93, "magnetic_order": "none"}, "notes_on_the_results": {"notes": ["Within 1.5 eV of the Fermi level the density of states, per eV and atom and averaged over about 0.1 eV, is highest (0.84) at the upper end of that range. Within 1.5 eV of the Fermi level it is lowest (0.32) at +0.85 eV."]}, "run_times": {"this_property": ["Our DFT code, r²SCAN single point with density of states (9 atoms, 9×9×9 k-mesh, 17×17×17 k-mesh for the density of states): 58 s on 16 vCPUs (AMD EPYC)."]}}